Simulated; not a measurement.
{"formula": "Zr4Fe2N", "space_group": "Fd-3m", "property": "dilute substitutional solute", "of": {"solute": "Cu"}, "method": {"name": "r²SCAN supercell, relaxed in a fixed cell and corrected for its strain", "program": "dft", "known_error": "In pure non-magnetic metals, plain r²SCAN missed 22 measured heats of solution by 0.13 eV on average and up to 0.5, 32 changes of volume by 0.6 Å³ and up to 3.8, with transition metals' the worst, and 18 bindings with a vacancy by 0.07 eV and up to 0.2, and all three heats at saturation were 0.3 to 0.7 eV too high; no compound was checked; no magnet was checked in this functional."}, "notes": ["One atom of Cu took the place of one of Fe or Zr or N in an antiferromagnetic supercell of 56 atoms that repeats every 8.7 Å, and the atoms were relaxed in the fixed cell. Each of nine unlike sites was calculated.", "An element's sites are numbered in the order in which the structure lists them.", "The remaining notes are on the crystal's structure and ground state.", "r²SCAN can give a metal moments that are too large, or that the real one lacks, and can choose the wrong order."], "caution": "The crystal's structure or ground state is in some doubt; see the notes after the results.", "values": {"replaces": "Fe", "heat_of_solution_from_its_element_eV": -0.65, "chemical_potential_of_the_replaced_atom_for_that_heat_from_its_element_eV": -0.3, "heat_of_solution_at_saturation_eV": -0.06, "change_of_volume_Å3_per_solute_atom": 1.1}, "structure": {"origin_choice": 2, "cell": {"a": 12.255}, "sites": [["Zr", "16c", 0, 0, 0], ["Zr", "48f", 0.441, 0.125, 0.125], ["Fe", "32e", 0.2064, 0.2064, 0.2064], ["N", "16d", 0.5, 0.5, 0.5]], "relaxed_in": "r²SCAN", "starting_structure": "a calculated one from the Materials Project"}, "ground_state": {"method": "r²SCAN", "program": "dft", "energy_above_hull_meV_per_atom": 55, "magnetic_order": "antiferromagnetic"}, "notes_on_the_results": {"notes": ["Its heat of solution on Fe is −0.65 eV, counted from fcc Cu (space group Fm-3m), so dissolving it gives off heat. By these energies the host lies above a mixture of other phases, and so can't grow in equilibrium. The conditions that those would set stand in for its growth, with a chemical potential, counted from the element at 0 K, of −0.30 eV for Fe. The heat would be −0.62 eV on Fe, 0.38 eV on Zr1, 0.43 eV on Zr1, 1.82 eV on N, 1.89 eV on N, 2.74 eV on Zr2, 2.89 eV on Zr2 and 2.99 eV on Zr2. At saturation the heat on Fe is −0.06 eV, with chemical potentials, counted from the elements at 0 K, of −0.60 eV for Cu and −0.30 eV for Fe, in equilibrium with solid ZrFe₂ from the Materials Project, solid Zr₄N from Alexandria, solid Zr₂N from the Materials Project and solid Zr₃CuN from Alexandria. That heat depends on how stable solid Zr₄N and solid Zr₃CuN really are, for which only a predicted structure was used. With little or no cost even then, it may dissolve far beyond the dilute limit, or form a compound that isn't listed. The host lies 55 meV per atom above its competing phases of other formulas, and is taken as level with them for the chemical potentials, which is a convention: setting them by the host and some of those phases could move a heat by many times that much.", "With the Cu on Fe, relaxing moves the nearest atoms: 6 Zr by 0.01 Å outwards on average; 3 Fe by 0.03 Å outwards. The Cu ends 0.04 Å off the site, and as nearest neighbours has 6 Zr at 2.64 to 2.93 Å and 3 Fe at 2.89 to 2.92 Å. By the cell's stress and the host's bulk modulus, each atom of Cu would swell the crystal by 1.1 Å³, or 7% of a mean atom's volume. The Cu itself has next to no moment. The cell has a net moment of 0.53 μB.", "On Fe the Cu would change the volume by +1.4 Å³, and has 6 Zr at 2.64 to 2.95 Å and 3 Fe at 2.87 to 2.90 Å. On Zr1 it would change the volume by −9.0 Å³, and has 6 Fe at 2.52 Å. On Zr1 it would change the volume by −10.1 Å³, and has 6 Fe at 2.54 Å and 2 Zr at 3.10 Å. On N it would change the volume by +20.7 Å³, and has 6 Zr at 2.52 Å.", "No site between the atoms was calculated. Each cell was relaxed again after the Cu had been pushed 0.3 Å off its place, so that no symmetry could hold it. That gained no more than 0.02 eV. A lower form may still have been missed. Zero-point motion and the entropy of vibrations are left out.", "The remaining notes are on the crystal's structure and ground state.", "In its magnetic order, a distortion strains the crystal by up to 0.3% and shifts atoms by up to 0.03 Å, which is averaged out in the structure that is given."]}, "run_times": {"this_property": ["Choice of a supercell: 2 s on 16 vCPUs (AMD EPYC).", "r²SCAN single point, 33 runs (56 atoms, spin-polarised): from 63 s (24 k-points) to 12 min (150 k-points) on 16 vCPUs, summing to 2.0 h.", "r²SCAN single point (56 atoms, 150 k-points, spin-polarised): 6.9 min on 32 vCPUs (AMD EPYC).", "r²SCAN relaxation in a fixed cell, 27 runs (56 atoms, 24 k-points, spin-polarised): from 99 s (4 steps) to 6.1 min (10 steps) on 16 vCPUs (AMD EPYC), summing to 86 min.", "Together these used 59 vCPU-hours.", "Its runs, timed or not, include those on the perfect crystal, but not any shared ones behind its elements' energies and its competing phases."]}}